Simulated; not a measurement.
{"formula": "Pt", "space_group": "Fm-3m", "property": "a first look at the mean thermal expansion and, from orthorhombic up, each axis's", "method": {"name": "quasi-harmonic phonons in a learned potential, starting from the crystal as relaxed in r²SCAN", "program": "the learned potential PET-OMAD", "settings": {"potential": "PET-OMAD"}, "run_in": "PET-OMAD", "by_quantity": ["bulk modulus: PET-OMAD, Reuss's bound at 300 K, on a structure that the potential relaxed and DFT didn't", "Grüneisen parameter, linear thermal expansion: PET-OMAD, quasi-harmonic to first order, on a structure that the potential relaxed and DFT didn't, at 300 K", "heat capacity: PET-OMAD, quasi-harmonic to first order, at constant pressure, on a structure that the potential relaxed and DFT didn't, at 300 K", "mean linear thermal expansion: PET-OMAD, quasi-harmonic to first order, on a structure that the potential relaxed and DFT didn't"], "in_general": "The potential, not DFT, relaxes the crystal, whose phonons are calculated with it pulled and pushed. Grüneisen's relation gives the expansion, at the volume of 0 K. A potential's phonons can change erratically with strain. Which axis expands most is often wrong. The potential gives the forces and stresses. Our own scripts relax the crystal and take its compliance and force constants by finite differences, phonopy interpolates those, and the scripts sum over the modes.", "caveats": ["This first-order formula was chosen here over the full quasi-harmonic one because it matched measured expansions better, and this crystal may have been among those compared."]}, "structure": {"cell": {"a": 3.94}, "sites": [["Pt", "4a", 0, 0, 0]], "relaxed_in": "r²SCAN", "starting_structure": "a measured one from the Crystallography Open Database"}, "values": {"mean_linear_thermal_expansion_at_300_K_by_a_learned_potential_in_10⁻⁶/K": 9.1, "mean_linear_thermal_expansion_from_300_to_1000_K_by_a_learned_potential_in_10⁻⁶/K": 9.3, "mean_Grüneisen_parameter_at_300_K_by_a_learned_potential": 2.71, "thermal_pressure_coefficient_at_300_K_by_a_learned_potential_in_MPa/K": 7.23, "Reuss_bulk_modulus_at_300_K_by_a_learned_potential_in_GPa": "257.6 (and 267.6 at 0 K without vibrations)", "heat_capacity_at_constant_pressure_at_300_K_by_a_learned_potential_in_J/(K·mol_of_atoms)": 24.7, "thermal_expansion_along_a_at_300_K_by_a_learned_potential_in_10⁻⁶/K": 9.1, "thermal_expansion_along_b_at_300_K_by_a_learned_potential_in_10⁻⁶/K": 9.1, "thermal_expansion_along_c_at_300_K_by_a_learned_potential_in_10⁻⁶/K": 9.1}, "notes_on_the_results": {"notes": ["Thermal expansion, quasi-harmonic to first order, in the learned potential PET-OMAD, which learned PBEsol. The potential itself relaxed the crystal, to 15.00 Å³ per atom, and every value here is for that structure, which DFT didn't relax. The phonons are on a dense mesh, with the crystal pulled and pushed a little. It leaves out electrons, spins, defects, melting and other changes of phase, and any anharmonicity beyond the modes' shift with strain.", "At 300 K the mean linear coefficient is 9.1 × 10⁻⁶/K. The mean coefficient is 7.3 at 100 K, 8.8 at 200 K, 9.2 at 400 K, 9.3 at 500 K, 9.3 at 700 K, 9.4 at 1000 K and 9.4 at 1300 K, and averages 9.3 from 300 to 1000 K. The modes and the stiffness are kept as at 0 K, so a real crystal's coefficient usually rises further when hot.", "At 300 K the coefficient is the mean Grüneisen parameter, 2.71, times the heat capacity, 2.67 J/(K cm³), over three times the bulk modulus, 264.8 GPa by Reuss's bound, all at the volume that zero-point motion gives at 0 K. The first two multiply to the thermal pressure coefficient, by which the pressure rises at fixed volume: 7.23 MPa/K.", "The lowest third of the modes, at 77 cm⁻¹ on average, have a Grüneisen parameter of 2.92, and add 3.3 × 10⁻⁶/K to the mean coefficient. For the middle third (118 cm⁻¹) those are 2.63 and 3.0, and for the highest (171 cm⁻¹) 2.56 and 2.8.", "Zero-point motion changes the static crystal's volume by +0.24%, and warming to 300 K by a further +0.63%. That takes the bulk modulus from the static crystal's 267.6 GPa to 257.6. The heat capacity at 300 K is 24.2 J/(K·mol of atoms) at constant volume, and 24.7 at constant pressure."]}, "run_times": {"this_calculation": ["The learned potential PET-OMAD, relaxation (1 atom): 10 s on 4 vCPUs (AMD EPYC).", "The learned potential PET-OMAD, relaxation, and quasi-harmonic phonons in supercells (1-atom unit cell): 25 s on 4 vCPUs (AMD EPYC).", "Together these used 2.3 vCPU-minutes."]}}